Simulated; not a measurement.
{"formula": "Sr2CaS3", "space_group": "P-3m1", "property": "effective masses", "method": {"name": "r²SCAN+rVV10 without spin–orbit coupling or phonons, as the bare bands' conductivity masses, averaged over each edge's carriers at 300 K", "program": "The DFT code and BoltzTraP2 26.3.1", "known_error": "In our tests against HSE06 with spin–orbit coupling, r²SCAN's mean masses were 8% off for the electrons of 12 semiconductors and 13% off for the holes of nine, which were mostly too light."}, "notes": ["A carrier's mass is the harmonic mean over directions.", "The distance to the next band is the least at one k-point, among the states within 0.1 eV of the edge.", "The remaining notes are on the crystal's structure and ground state.", "The gap in r²SCAN+rVV10 is typically 20 to 30% too narrow, by our tests."], "values": {"electron_mass_mₑ": 0.42, "electron_density_of_states_mass_mₑ": 1.0, "effective_density_of_conduction_states_at_300_K_per_cm3": 2.6e+19, "conduction_bottom_at": "M", "distance_to_the_next_conduction_band_eV": 1.71, "hole_mass_mₑ": 0.93, "hole_masses_by_direction_mₑ": {"in the ab plane": 0.93, "along c": 0.94}, "hole_density_of_states_mass_mₑ": 1.4, "effective_density_of_valence_states_at_300_K_per_cm3": 4.2e+19, "valence_top_at": "Γ", "distance_to_the_next_valence_band_eV": 0.0}, "structure": {"cell": {"a": 4.173, "c": 10.232}, "sites": [["Sr", "2d", "1/3", "2/3", 0.3278], ["Ca", "1a", 0, 0, 0], ["S", "1b", 0, 0, 0.5], ["S", "2d", "1/3", "2/3", 0.845]], "relaxed_in": "r²SCAN+rVV10", "starting_structure": "a calculated one from the Open Quantum Materials Database"}, "ground_state": {"method": "r²SCAN+rVV10", "program": "dft", "energy_above_hull_meV_per_atom": 12, "magnetic_order": "none"}, "run_times": {"this_property": ["r²SCAN+rVV10 single point with band energies, 2 runs (6 atoms, 72 k-points): 7 s (bands at 50 k-points) and 11 s (bands at 85 k-points) on 4 vCPUs (AMD EPYC).", "r²SCAN+rVV10 single point with band energies, 4 runs (6 atoms, 72 k-points): from 8 s (bands at 251 k-points) to 10 s (bands at 320 k-points) on 16 vCPUs (AMD EPYC), summing to 36 s.", "BoltzTraP2, band interpolation and Boltzmann transport (6 atoms, 5 bands, 541 irreducible k-points): 31 s on 4 vCPUs (Intel Xeon).", "Together these used 13 vCPU-minutes."]}}